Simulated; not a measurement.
{"formula": "K3LaNd2O6", "space_group": "C2/m", "property": "effective masses", "method": {"name": "r²SCAN without spin–orbit coupling or phonons, as the bare bands' conductivity masses, averaged over each edge's carriers at 300 K", "program": "Our DFT code and BoltzTraP2 26.3.1"}, "notes": ["A carrier's mass is the harmonic mean over directions.", "The distance to the next band is the least at one k-point, among the states within 0.1 eV of the edge.", "Real 4f levels, which are left out, can lie within the gap, and then take the place of a band edge.", "Coordinates of k are in the reciprocal axes of the conventional cell.", "The remaining notes are on the crystal's structure and ground state.", "Nd is calculated as trivalent, with its 4f electrons held in the core, so their moment and levels are left out. Its PAW file is pslibrary's, regenerated with an added f projector that was set by agreement with VASP.", "The gap in r²SCAN is usually too narrow, but the 4f levels that are left out, above all Pr's and Tb's, can really lie inside a wide gap, and make the real one narrower still."], "caution": "Some of these results are doubtful; see the notes after them.", "values": {"electron_mass_mₑ": 0.76, "electron_masses_by_direction_mₑ": {"at 20° from c": 0.7, "along b": 0.75, "at 9° from [101]": 0.83}, "electron_density_of_states_mass_mₑ": 1.5, "effective_density_of_conduction_states_at_300_K_per_cm3": 4.5e+19, "conduction_bottom_at": "zone-boundary point k = (1, 0, 0)", "distance_to_the_next_conduction_band_eV": 0.36, "hole_mass_mₑ": 3.3, "hole_masses_by_direction_mₑ": {"along b": 2.4, "at 22° from the normal to the ab plane": 2.6, "along [10−1]": 8.1}, "hole_density_of_states_mass_mₑ": 4.7, "effective_density_of_valence_states_at_300_K_per_cm3": 2.6e+20, "valence_top_at": "zone-boundary point k = (0.5, 0.5, 0)", "distance_to_the_next_valence_band_eV": 0.02}, "structure": {"cell": {"a": 16.337, "b": 3.653, "c": 7.53, "beta": 105.67}, "sites": [["K", "2a", 0, 0, 0], ["K", "4i", 0.3326, 0, 0.6665], ["La", "2c", 0, 0, 0.5], ["Nd", "4i", 0.3325, 0, 0.1644], ["O", "4i", 0.1559, 0, 0.619], ["O", "4i", 0.1796, 0, 0.0525], ["O", "4i", 0.4857, 0, 0.2779]], "relaxed_in": "r²SCAN", "starting_structure": "a calculated one from the Alexandria database"}, "ground_state": {"method": "r²SCAN", "program": "our DFT code", "energy_above_hull_meV_per_atom": 1, "magnetic_order_without_4f_moments": "none"}, "notes_on_the_results": {"notes": ["The conduction band comes within 0.02 eV of its bottom at the zone-boundary point k = (0.5, 0.5, 0) too."], "on_the_method": {"known_error": "We have no test on bands as narrow as its holes', whose masses depend strongly on the functional, and whose real carriers often hop as small polarons."}}, "run_times": {"this_property": ["Our DFT code, r²SCAN single point with band energies, 5 runs (12 atoms, 60 k-points): from 6 s (bands at 85 k-points) to 24 s (bands at 320 k-points) on 16 vCPUs (Intel Xeon), summing to 76 s.", "BoltzTraP2, band interpolation and Boltzmann transport (12 atoms, 10 bands, 607 irreducible k-points): 11 s on 4 vCPUs (AMD EPYC).", "Together these used 21 vCPU-minutes."]}}